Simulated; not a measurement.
{"formula": "U4RhGa12", "space_group": "Im-3m", "property": "electric field gradients and quadrupole couplings", "method": {"name": "r²SCAN", "program": "dft", "known_error": "In our tests on 74 crystals, none a known magnet or with a U, 83 quadrupole couplings lay typically 10% from the measured ones, but small ones can be far off, and in four salts with nearly degenerate d orbitals Fe's Mössbauer splittings were mostly 1.6 to 3 times too large."}, "notes": ["Spin–orbit coupling is left out, which can move the gradients at and beside U. In our tests it moved some heavy elements' by next to nothing, and Bi's in Bi₂Se₃ by over half.", "The gradients are those of the magnetic state, whose order, uneven filling of the orbitals or slight distortion can give a site a gradient or an asymmetry that the structure's symmetry forbids. An NQR line leaves out the hyperfine field of that order, which would split it.", "The remaining notes are on the crystal's structure and ground state.", "A partly filled 5f shell has several states in r²SCAN, and a calculation can end in one that is up to 0.1 eV per atom above the lowest, with another gap and another ranking of the magnetic orders. In our tests, r²SCAN's volumes for metals with moments on uranium ran from 4% too small to 7% too large.", "DFT can miss strong correlation in the 5f bands of uranium, so the real states at the Fermi level may be quite different.", "r²SCAN can give a metal moments that are too large, or that the real one lacks, and can choose the wrong order."], "caution": "Some of these results are doubtful; see the notes after them.", "structure": {"cell": {"a": 8.593}, "sites": [["U", "8c", 0.25, 0.25, 0.25], ["Rh", "2a", 0, 0, 0], ["Ga", "12d", 0.25, 0, 0.5], ["Ga", "12e", 0.2905, 0, 0]], "relaxed_in": "r²SCAN", "starting_structure": "a calculated one from the Materials Project"}, "values": {"sites": null}, "ground_state": {"method": "r²SCAN", "program": "dft", "energy_above_hull_meV_per_atom": 0, "magnetic_order": "antiferromagnetic"}, "notes_on_the_results": {"notes": ["The gradients are for atoms at rest. Vzz is the tensor's principal value of largest size, in 10²¹ V/m², and η its asymmetry. C_Q is the size of eQVzz/h, for ⁶⁹Ga, which has spin 3/2 and Q = +171 mb (Stone, IAEA, INDC(NDS)-0833, 2021). A site's number counts its element's sites in the structure's order. None is given as a value, since a gradient at Ga didn't settle.", "At Ga1, Vzz = +8.02 along ⟨100⟩ and η = 0, so ⁶⁹Ga has C_Q = 33.1 MHz and its NQR line at 16.6 MHz.", "The gradient at Ga2 didn't settle, since its Vzz of about +0.12 changes by 0.07 on a coarser mesh of k-points.", "By Löwdin's projections, Ga1's p orbital along the axis of Vzz holds 0.57 electrons, and the two across it 0.71 each on average. These counts move charge from anions to cations, so they compare only between sites with like neighbours, and to about 0.03 electron. In our tests an imbalance of under 0.2 electron followed the gradient poorly.", "Vzz at other sites: U +7.84, Rh 0 by symmetry. Vzz at U is unsure, since the f shell may be partly filled, and this calculation can't be relied on for which of its orbitals are filled.", "At another element's site that isn't called unsure, a coarser mesh of k-points may change the gradient by up to a quarter, or by 0.04 × 10²¹ V/m² where it is small.", "The remaining notes are on the crystal's structure and ground state.", "The ground state's moments on uranium are the spins alone, without the orbital moments that spin–orbit coupling brings. The real moments on uranium, and their order, may be quite different, and in many such metals they vanish."]}, "run_times": {"this_property": ["r²SCAN single point with electric field gradients, 2 runs (34 atoms, spin-polarised): 70 s (5×5×5 k-mesh) and 1.7 min (256 k-points) on 16 vCPUs (AMD EPYC).", "r²SCAN single point (34 atoms, 128 k-points, spin-polarised): 97 s on 16 vCPUs (AMD EPYC).", "Together these used 71 vCPU-minutes."]}}